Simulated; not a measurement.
{"formula": "V11Ga", "space_group": "Immm", "property": "magnetic moments under pressure", "method": {"name": "r²SCAN, from cells of slightly less and more volume with the shape and atoms relaxed, at 0 K", "program": "dft", "known_error": "In our tests of r²SCAN on three strongly magnetic metals, the net moment's fall with pressure was within 12% of the measured one in two of them, but three times too small in YFe₂, and in 29 crystals whose d ln m/d ln V was 1 or more, another meta-GGA found no magnetic order in half, and typically differed by a factor of two in the rest."}, "notes": ["The remaining notes are on the crystal's structure and ground state.", "r²SCAN can give a metal moments that are too large, or that the real one lacks, and can choose the wrong order."], "values": {"log_moment_slope_with_log_volume": 6.39, "hydrostatic_bulk_modulus_GPa": 144}, "structure": {"cell": {"a": 4.248, "b": 6.02, "c": 12.741}, "sites": [["V", "2a", 0, 0, 0], ["V", "4h", 0, 0.2672, 0.5], ["V", "4i", 0, 0, 0.3367], ["V", "4j", 0.5, 0, 0.1682], ["V", "8l", 0, 0.2434, 0.172], ["Ga", "2d", 0.5, 0, 0.5]], "relaxed_in": "r²SCAN", "starting_structure": "a guess, made by putting other elements into another crystal's structure, and relaxing or resizing it with learned potentials"}, "ground_state": {"method": "r²SCAN", "program": "dft", "energy_above_hull_meV_per_atom": 13, "magnetic_order": "antiferromagnetic"}, "notes_on_the_results": {"notes": ["With 2% less and more volume (steps of 0.02 in ln V), and the shape and atoms relaxed, in the same magnetic order, the pressure changes by +2.97 and −2.78 GPa, which is a bulk modulus of 144 GPa. Each 1% of volume changes a by 0.41%, b by 0.26% and c by 0.33%.", "The integral of the spin density's size, which is 0.69 μB per atom, changes by −13.66% when squeezed and by +11.90% when stretched, so d ln m/d ln V is 6.39."]}, "run_times": {"this_property": ["r²SCAN relaxation in a fixed cell, 8 runs (12 atoms, 540 k-points, spin-polarised): from 37 s (1 step) to 2.8 min (4 steps) on 16 vCPUs, summing to 14 min."]}}